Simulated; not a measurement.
{"formula": "Ag2PdP2O7", "space_group": "C2/c", "property": "Bader charges", "method": {"name": "r²SCAN, with Bader's analysis of the density", "program": "our DFT code", "known_error": "In our tests on over 100 crystals, our DFT code's and VASP's mean charges of an element differed by 0.01 e in the median, and by about 0.3 e at most, in perchlorates, where our DFT code's match a calculation with all the electrons."}, "notes": ["Sites are numbered by element in the order of the structure's list, and are given only where an element's atoms differ by 0.05 e or more.", "A Bader charge is not an oxidation state: in a salt it's usually smaller, and in an alloy it also counts how the atoms share the space.", "Our own script averages the atoms' charges, and gives any maximum of the density on a bond between two like atoms of a non-metal or metalloid to those atoms.", "The remaining notes are on the crystal's structure and ground state.", "r²SCAN puts Cu's and Ag's filled d levels too high, so such a compound's gap is typically 0.8 to 1.5 eV too narrow, and can close."], "values": {"mean_charges_e": {"Ag": 0.73, "Pd": 1.01, "P": 3.86, "O": -1.46}, "charges_of_unlike_sites_e": {"O1": -1.6, "O2": -1.4, "O3": -1.41, "O4": -1.49}, "mean_basin_volumes_Å3": {"Ag": 18.2, "Pd": 20.5, "P": 2.9, "O": 14.8}}, "structure": {"cell": {"a": 16.272, "b": 5.554, "c": 8.56, "beta": 120.67}, "sites": [["Ag", "8f", 0.2435, 0.2056, 0.291], ["Pd", "4a", 0, 0, 0], ["P", "8f", 0.1023, 0.3429, 0.849], ["O", "4e", 0, 0.5245, 0.25], ["O", "8f", 0.1061, 0.1908, 0.003], ["O", "8f", 0.1068, 0.1918, 0.7028], ["O", "8f", 0.1792, 0.4692, 0.424]], "relaxed_in": "r²SCAN", "starting_structure": "a measured one from the Crystallography Open Database"}, "ground_state": {"method": "r²SCAN", "program": "our DFT code", "energy_above_hull_meV_per_atom": 0, "magnetic_order": "none"}, "run_times": {"this_property": ["Our DFT code, r²SCAN single point with Bader charges (24 atoms, 120 k-points): 16 s on 16 vCPUs (AMD EPYC)."]}}